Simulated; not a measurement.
{"fragment": "Ta(CH3)Cl", "formula": "TaCH3Cl", "face": "Al₃Ta(110)", "about": "Part of a network of reactions for the thermal atomic layer deposition of Al3Ta on itself. The slab was cut from the crystal at rev-vdW-DF2's lattice (a = 3.846, c = 8.550 Å), and is 8.1 Å thick, with its lowest 57% of atoms held and Al outermost. In rev-vdW-DF2 it had the lowest surface energy of 23 endings of 9 low-index faces that aren't polar, each in its smallest cell, at chemical potentials midway between those of the film's equilibria with its two neighbouring solids. In rev-vdW-DF2's tests of this slab with Cl, CO and an adatom, a finer k-mesh than the energies' moved an energy of adsorption by up to 0.01 eV (0.7%), a wider cell (where the site was the same) by 0.01 eV (0.6%), and more held layers by 0.04 eV (2.3%), where the percentages are of those energies' mean size.", "method": "Plane-wave PAW DFT. rev-vdW-DF2 made the structures and vibrations, from starts that learned potentials proposed, and r²SCAN+rVV10, optB88-vdW and RPBE are single points on those structures. optB88-vdW is close kin to rev-vdW-DF2, so their agreement shows little, and RPBE has no dispersion, so it binds large fragments too weakly. A star marks what is adsorbed. Each fragment is alone in its cell on a clean face, where a film that grows is crowded and rough. Energies are electronic, with no zero-point energy unless they say so. The slab is Al66Ta18, with its lowest 48 atoms held, in a cell of 1.40 nm² by 25 Å, with a dipole correction. Its k-mesh is 2×2 shifted for structures and 3×3 for energies, which are extrapolated from a Gaussian smearing of 0.2 eV. Each energy had a search for lower electronic states. rev-vdW-DF2's also tested for a magnet, and the other methods have spin only where it found one. Free molecules and solids were relaxed in rev-vdW-DF2 too, in cells and meshes of their own, and each method has one cutoff for them and the slab. Atoms count as bonded within 1.22 times the sum of their covalent radii plus 0.1 Å, and hollows of different stacking aren't told apart. Wavenumbers are with the slab held still, so by the reduced mass the stretch of a bond to one of its atoms is too low, by up to about half where that atom is much the lighter.", "search": "The learned potential PET-MAD relaxed 112 starts, which were made by docking it at random sites. It then tried 64 changes to the lowest. Another learned potential relaxed 144 more starts. DFT relaxed 5 of the proposed structures.", "known_errors": ["Against 9 binding energies of H, O and small molecules on Ru, Rh and Ir, derived from measurements, the mean absolute error was 0.33 eV (29% of the mean size) in rev-vdW-DF2, 0.49 (43%) in r²SCAN+rVV10, 0.33 (29%) in optB88-vdW and 0.29 (25%) in RPBE. In rev-vdW-DF2, all of them were too strong. RPBE's error is mostly that of NH₃ and two alkanes, which it binds too weakly or not at all. In rev-vdW-DF2, 7 differences between them of over 0.2 eV (0.61 on average) were 25% off, and 100% had the right sign. So rev-vdW-DF2 missed our pass mark (0.2 eV and 25%, with differences under 50% off and 85% right in sign). Trends between faces are barely tested. No measured case had a halogen, a precursor or a large ligand, or was on Mo or a compound.", "In all 26 whole reactions that were checked against tabulated enthalpies (of metal halides, carbonyls and RuO₄), all four methods put the way from the gaseous precursor to the film too far uphill, by a mean 1.6 to 1.9 eV a molecule (47% to 57% of the mean size). Their spread doesn't show this error, and how it's shared among the steps is unknown.", "A random 75 early fragments were searched again, about three times as hard and from another seed. In rev-vdW-DF2 that found a state over 0.1 eV lower (3% of a mean formation energy) in 6 of them, by at most 0.8 eV. The larger ones among them had had about 50 to 65 starts on PET-MAD, where later ones have 112."], "formation_energy_eV": {"reaction": "Ta(solid) + CH4(g) + HCl(g) → Ta(CH3)Cl* + H2(g)", "rev-vdW-DF2": -0.23, "r²SCAN+rVV10": -0.25, "optB88-vdW": -0.37, "RPBE": 0.19, "range": "0.56 eV, 215% of their mean size (0.14 eV without RPBE)", "signs": "differ, but only by RPBE's"}, "in_rev-vdW-DF2": {"bonded": "Ta to 4 Al and 1 Ta", "bonds_to_the_slab_Å": {"Ta1–Ta(s)": [2.72], "Ta1–Al(s)": [2.8, 2.8, 2.92, 2.92]}, "own_bonds_Å": {"Ta1–C2": 2.17, "C2–H3": 1.11, "C2–H4": 1.11, "C2–H5": 1.1, "Ta1–Cl6": 2.34}, "bader_charge_e": -0.3, "bader_charges_e": {"Ta1": 0.82, "C2": -0.47, "H3": -0.01, "H4": -0.01, "H5": -0.01, "Cl6": -0.62}, "work_function_eV": {"clean": 4.01, "with_it": 4.4}, "d_band_centre_of_the_bonded_atoms_when_clean_eV": 0.47, "largest_move_of_a_slab_atom_Å": 0.13, "wavenumbers_cm-1": "40 43 73 83 118 123 163 259 326 430 489 562 1138 1353 1364 2845 2902 2988", "poses_and_their_eV_above_it_on_the_structures_mesh": [["Ta to 4 Al and 1 Ta", 0.0], ["Ta to 4 Al and 1 Ta; C to 1 Al", 0.18], ["Ta to 5 Al; C to 1 Al", 0.34]], "structure_Å": "Ta1 0.00 0.00 1.37; C2 -1.77 0.01 2.63; H3 -1.64 -0.89 3.28; H4 -1.64 0.90 3.28; H5 -2.80 0.01 2.25; Cl6 1.80 -0.01 2.87; Ta(s) 0.15 0.00 -1.35; Al(s) 1.48 -2.15 0.07; Al(s) -1.24 2.19 0.12; Al(s) -1.24 -2.18 0.12; Al(s) 1.48 2.15 0.07"}, "run_times": ["a search for a fragment's poses with the learned potential PET-MAD (90 atoms): 376 s on 16 vCPUs (AMD EPYC).", "relaxations with a learned potential, and not DFT (90 atoms): 28 s on one shared H100.", "rev-vdW-DF2 relaxation of a slab, 6 runs (84 to 90 atoms): 35 to 439 s each on 16 vCPUs (AMD EPYC, Intel Xeon).", "rev-vdW-DF2 single point on a slab, with a search for lower electronic states, 3 runs (84 to 90 atoms): 18 to 844 s each on 16 vCPUs (AMD EPYC, Intel Xeon).", "r²SCAN+rVV10 single point on a slab, with a search for lower electronic states, 2 runs (84 to 90 atoms): 126 to 165 s each on 16 vCPUs (AMD EPYC).", "optB88-vdW single point on a slab, with a search for lower electronic states, 2 runs (84 to 90 atoms): 29 to 53 s each on 16 vCPUs (AMD EPYC).", "RPBE single point on a slab, with a search for lower electronic states, 2 runs (84 to 90 atoms): 28 to 61 s each on 16 vCPUs (AMD EPYC).", "rev-vdW-DF2 force constants of an adsorbate by finite differences in the DFT code (90 atoms): 802 s on 16 vCPUs (Intel Xeon)."]}